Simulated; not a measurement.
{"formula": "BaSnP2", "space_group": "C2/c", "property": "Bader charges", "method": {"name": "r²SCAN+rVV10, with Bader's analysis of the density", "program": "our DFT code", "known_error": "In our tests on over 100 crystals, our DFT code's and VASP's mean charges of an element differed by 0.01 e in the median, and by about 0.3 e at most, in perchlorates, where our DFT code's match a calculation with all the electrons."}, "notes": ["Sites are numbered by element in the order of the structure's list, and are given only where an element's atoms differ by 0.05 e or more.", "A Bader charge is not an oxidation state: in a salt it's usually smaller, and in an alloy it also counts how the atoms share the space.", "Our own script averages the atoms' charges, and gives any maximum of the density on a bond between two like atoms of a non-metal or metalloid to those atoms.", "The values leave out spin–orbit coupling.", "The remaining notes are on the crystal's structure and ground state.", "The gap in r²SCAN+rVV10 is typically 20 to 30% too narrow, by our tests."], "values": {"mean_charges_e": {"Ba": 1.41, "Sn": 0.97, "P": -1.19}, "charges_of_unlike_sites_e": {"P1": -1.16, "P2": -1.2, "P3": -1.19, "P4": -1.22, "P5": -1.18}, "mean_basin_volumes_Å3": {"Ba": 28.1, "Sn": 21.7, "P": 32.9}}, "structure": {"cell": {"a": 11.195, "b": 11.154, "c": 15.072, "beta": 100.62}, "sites": [["Ba", "8f", 0.0204, 0.1735, 0.3908], ["Ba", "8f", 0.2053, 0.4523, 0.1196], ["Sn", "8f", 0.1019, 0.1866, 0.6552], ["Sn", "8f", 0.1454, 0.4364, 0.8418], ["P", "4e", 0, 0.4152, 0.25], ["P", "4e", 0, 0.9491, 0.25], ["P", "8f", 0.0291, 0.3324, 0.9461], ["P", "8f", 0.1875, 0.0434, 0.5538], ["P", "8f", 0.2344, 0.1943, 0.2478]], "relaxed_in": "r²SCAN+rVV10", "starting_structure": "a calculated one from the Alexandria database"}, "ground_state": {"method": "r²SCAN+rVV10", "program": "our DFT code", "energy_above_hull_meV_per_atom": 21, "magnetic_order": "none"}, "run_times": {"this_property": ["Our DFT code, r²SCAN+rVV10 single point with Bader charges (32 atoms, 48 k-points): 41 s on 16 vCPUs (Intel Xeon)."]}}